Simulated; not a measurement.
{"formula": "Cu2Zn5", "space_group": "C2/c", "property": "relaxed structure and formation energy", "method": {"name": "r²SCAN", "program": "dft", "known_error": "On alloys and other crystals with few anions or none in our tests, it missed measured formation enthalpies by 0.05 eV per atom and volumes by 1.5% on average. Its competing phases and elements may have used any of our builds. Put on one zero, their energies agreed within 0.13 meV per atom in nine of ten, but about one magnetic run in fifty ended in another state."}, "notes": ["A learned potential took the relaxation's first steps, and DFT finished it. No distortion of lower symmetry was looked for, except any that an order of spins or orbitals brings, so the crystal may be unstable against one.", "The hull is built from a list of measured and predicted phases of these elements, in the same method. Most of those were relaxed by a learned potential and then loosely by DFT, which in a few left the potential's cell as it was.", "In our tests the cohesive energies of 22 transition metals missed by 0.4 eV per atom on average, and a compound carries its elements' errors in proportion.", "The states at the Fermi level are averaged over about 0.1 eV.", "A label such as Zn1 counts that element's sites, in the structure's order.", "The formation energy is relative to fcc Cu and hcp Zn."], "caution": "Some of these results are doubtful; see the notes after them.", "structure": {"cell": {"a": 11.707, "b": 4.595, "c": 6.823, "beta": 95.1}, "sites": [["Cu", "8f", 0.0727, 0.1692, 0.1071], ["Zn", "4e", 0, 0.6831, 0.25], ["Zn", "8f", 0.1362, 0.3285, 0.4615], ["Zn", "8f", 0.2149, 0.1602, 0.8236]], "relaxed_in": "r²SCAN", "before_relaxation": {"source": "a calculated one from the Alexandria database", "space_group": "C2/c", "cell": {"a": 11.92, "b": 4.659, "c": 6.98, "beta": 96.6}, "sites": [["Cu", "8f", 0.0731, 0.1691, 0.1069], ["Zn", "4e", 0, 0.6863, 0.25], ["Zn", "8f", 0.1353, 0.3264, 0.4619], ["Zn", "8f", 0.2154, 0.1606, 0.8235]]}}, "values": {"formation_energy_eV_per_atom": -0.085, "energy_above_hull_meV_per_atom": 15, "cohesive_energy_eV_per_atom": 2.25, "band_gap_eV": 0.0, "states_at_fermi_level_per_eV_per_atom": 0.21, "unenhanced_sommerfeld_coefficient_mJ_per_K2_per_mol_of_atoms": 0.5, "density_g_per_cm3": 8.25, "volume_Å3_per_atom": 13.06, "magnetic_order": "none", "dimensions_of_bonding": 3, "is_polar": false, "nearest_neighbours_Å": {"Cu–Zn": 2.56, "Zn–Zn": 2.61}, "neighbours": {"Cu": "10 Zn at 2.56 to 2.72 Å and 2 Cu at 2.65 and 2.70 Å [anticuboctahedron]", "Zn1": "6 Cu (2 at 2.60, 2 at 2.61 and 2 at 2.72 Å) and 6 Zn (4 at 2.62 and 2 at 2.64 Å) [anticuboctahedron]", "Zn2": "4 Cu at 2.56 to 2.65 Å and 8 Zn at 2.62 to 2.77 Å [anticuboctahedron]", "Zn3": "9 Zn at 2.61 to 2.73 Å and 3 Cu (2 at 2.61 and 1 at 2.66 Å) [anticuboctahedron]"}, "lowest_mixture_of_other_formulas": [{"formula": "Cu17Zn35", "space_group": "P1", "share_of_atoms": 0.796, "formation_energy_eV_per_atom": -0.115, "structure_is_from": "the Materials Project"}, {"formula": "CuZn7", "space_group": "P-6m2", "share_of_atoms": 0.204, "formation_energy_eV_per_atom": -0.048, "structure_is_from": "Alexandria"}], "energy_above_that_mixture_meV_per_atom": 15}, "notes_on_the_results": {"notes": ["Learned potentials relaxed some other structures of this formula and put them higher, and DFT didn't calculate them, so one may still be lower. The nearest is in space group P6_3/mmc, and is estimated to lie about 15 meV per atom higher.", "The relaxed crystal is itself among the listed phases, one from Alexandria.", "No lower state came from starting with parallel spins."]}, "run_times": {"relaxation_and_ground_state": ["The learned potential PET-MAD, first guess at the structure, which DFT may not use (14 atoms): 15 s on 4 vCPUs (AMD EPYC).", "r²SCAN single point, 2 runs (14 atoms): 15 s (50 k-points, spin-polarised) and 16 s (200 k-points, light settings) on 4 vCPUs (AMD EPYC).", "r²SCAN single point, 3 runs (14 atoms): from 11 s (200 k-points, spin-polarised, light settings) to 19 s (576 k-points) on 16 vCPUs (AMD EPYC), summing to 42 s.", "r²SCAN relaxation, 2 runs (14 atoms): 16 s (240 k-points, 5 steps) and 30 s (576 k-points, 4 steps) on 16 vCPUs (AMD EPYC).", "r²SCAN single point with band energies (14 atoms, 288 k-points, bands at 353 k-points): 27 s on 16 vCPUs (AMD EPYC).", "Together these used 34 vCPU-minutes."]}}